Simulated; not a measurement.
{"film": "amorphous In–Ga–Zn oxide (In:Ga:Zn = 4:1:1)", "defect": "an oxygen vacancy", "method": "Plane-wave PAW DFT in VASP 6.6.1, with the potentials In_d, Ga_d_GW, Zn, O and H, at 450 eV, in a periodic amorphous cell of about 72 metal atoms, made self-consistent at the one k-point (¼, ¼, ¼). Each run begins with a rough one in PBEsol, which in a charged cell gives a BRMIX warning, as it starts from neutral atoms. Every run is a single point at a structure that r²SCAN relaxed in our DFT code, in a cell that a learned potential had quenched. A defect's structure is a minimum from a search about one site. It needn't be the lowest there, nor its charge the stable one. The cell has one defect for about 100 O, and a uniform background cancels any charge. Its O are matched to the perfect film's by the least movement, which also names any vacant site, and a distance from the defect is from the nearest of that site and its H. r²SCAN and LAK are meta-GGAs, and HSE06 is a screened hybrid. A quadrupole coupling, as NMR sees it, is C_Q = eQV_zz/h, where V_zz is the largest principal value in size of the electric field gradient at the nucleus, with the atoms at rest and no spin. η is that tensor's asymmetry, from 0 to 1, and near 1 the sign of C_Q means little. Q is 2.85783 for ²H, −25.58 for ¹⁷O, 772 for ¹¹⁵In, 107 for ⁷¹Ga and 122 for ⁶⁷Zn, in mb (Pyykkö, Mol. Phys. 116, 1328, 2018), the last good to 8%. The cores are frozen, so their polarisation is left out. The atoms described are any H, any hydroxyl's O, the nearest metal to any H on metal and, where electrons are trapped, the nearby metal or pair of metals whose spheres gain most s electrons in r²SCAN. Beside an H, those must also match the metals that hold the electrons in our DFT code. If that leaves no O or no metal, the most changed one is added, which is that within 4 Å whose 1s level the defect moves most, up or down. In, Ga and Zn count as bonded to O within 2.65, 2.35 and 2.5 Å, and to H within 2.45, 2.2 and 2.25, and H to O within 1.3.", "film's_making": "The film is modelled by 7 cubic, periodic and stoichiometric cells of 174 atoms, with no surface and no hydrogen of their own. A learned potential cooled each from a melt, at 10 K/ps from 1,900 to 700 K, at no pressure. 1 more of this film's cells was dropped for beginning to crystallise. r²SCAN relaxed the cells to zero pressure, though a cube keeps a shear stress of about 1 GPa, and aged them: it put a vacancy (neutral, and +2) or a proton at each O, or a hydride beside each metal atom, relaxed, undid that and relaxed again, and kept any form that was over 0.04 eV lower with no O–O or metal–metal bond. A wider search can still find lower ones. A sputtered or ALD film isn't made so, and its structure may differ.", "known_errors": "Against PySCF's r²SCAN with all electrons in 11 small molecules, the gradients at In, Ga and Zn were on average 10 to 12% too small with the usual potentials, and 2 to 4% with semicore ones, which free the next s and p shells. With either they were about 4% too small at O, and 3% too large at H. In four cells of amorphous InGaZnO₄, semicore potentials raised In's by 10%, Ga's by 9% and Zn's by 4%. No value here is corrected for that. In five defects' cells with the usual potentials, a cutoff of 600 eV or four k-points moved an element's in r²SCAN by under 1% on average. No larger cell was tried, and no second code has repeated a film.", "lab_check": "Against seven measured couplings of Zn, Ga and O in crystalline oxides and hydroxides, r²SCAN's median miss was 20%, which misses our bar of 15%, LAK's 20% and HSE06's 18%. r²SCAN's were 20 to 26% too small at three Ga, 43% at the one Zn, and up to 17% too large at three O. With semicore potentials, which we tried afterwards, its median miss was 18%. We found none at In or H, or in a film.", "series": "Quadrupole couplings: oxygen vacancies in amorphous In–Ga–Zn oxide (In:Ga:Zn = 4:1:1)", "cell": {"name": "cell 5, site 165", "atoms_with_no_defect": "In48 Ga12 Zn12 O102", "side_Å": 13.17, "film's_density_g/cm³": 6.37}, "charge": "0", "metals_about_the_vacant_site_in_the_perfect_film": "In4", "atoms_within_4_Å_of_the_defect_or_described_below,_by_their_numbers_in_this_cell,_xyz_in_Å": "the vacant site: 0.00 0.00 0.00; In 20: -0.21 1.30 -1.35; In 43: 1.00 -1.36 -1.34; In 17: -1.66 -0.33 1.51; In 30: 1.11 1.82 1.68; O 138: -0.90 1.51 2.25; O 146: 2.46 1.78 0.12; O 140: 0.12 -0.34 -3.05; O 85: -0.13 3.09 -0.06; O 127: 1.79 0.10 2.59; O 88: 2.62 -1.80 0.05; O 153: -2.95 1.25 0.40; O 76: -0.70 -1.40 2.99; O 116: -3.02 -1.62 0.57; O 124: -0.55 -2.93 -1.92; O 141: 2.79 -0.14 -2.27; O 152: -1.84 1.75 -2.60; O 102: 1.26 2.39 -2.52; In 24: -1.97 3.08 1.21; In 26: 3.86 0.35 -0.59; In 25: 3.06 -1.45 2.10", "about_this_form": ["In r²SCAN this form's highest filled level lies 0.3 to 0.7 eV under the conduction edge. "], "nuclei": [{"nucleus": "¹⁷O of atom 140", "is": "the most changed O within 4 Å", "neighbours_(and_how_many_O_each_metal_has)": "In at 2.10 Å (6 O), In at 2.13 Å (6 O), In at 2.18 Å (5 O), In at 2.39 Å (4 O)", "from_the_defect_Å": 3.07, "in_the_perfect_film": "In at 2.12 Å (6 O), In at 2.16 Å (6 O), In at 2.17 Å (6 O), In at 2.26 Å (5 O)", "moved_from_there_Å": 0.21, "in_the_perfect_film_in_r²SCAN": {"C_Q_MHz": 2.34, "η": 0.86}, "C_Q_MHz": {"r²SCAN": 2.98, "LAK": 2.8, "HSE06": 3.08}, "η": {"r²SCAN": 0.58, "LAK": 0.58, "HSE06": 0.69}}, {"nucleus": "¹¹⁵In of atom 20", "is": "a metal with a share of the trapped electrons", "neighbours": "O at 2.10, 2.18, 2.21 and 2.39 Å; nearest metal In at 2.92 Å", "from_the_defect_Å": 1.88, "in_the_perfect_film": "O at 2.06, 2.11, 2.14, 2.14 and 2.26 Å; nearest metal In at 3.17 Å", "moved_from_there_Å": 0.24, "s_electrons_gained_in_r²SCAN": 0.1, "in_the_perfect_film_in_r²SCAN": {"C_Q_MHz": 155, "η": 0.61}, "C_Q_MHz": {"r²SCAN": 169, "LAK": -180, "HSE06": 180}, "η": {"r²SCAN": 0.95, "LAK": 0.94, "HSE06": 0.98}}, {"nucleus": "¹¹⁵In of atom 43", "is": "a metal with a share of the trapped electrons", "neighbours": "O at 2.13, 2.18, 2.19, 2.28 and 2.36 Å; nearest metal In at 2.92 Å", "from_the_defect_Å": 2.16, "in_the_perfect_film": "O at 2.13, 2.15, 2.15, 2.16, 2.27 and 2.35 Å; nearest metal In at 3.17 Å", "moved_from_there_Å": 0.08, "s_electrons_gained_in_r²SCAN": 0.06, "in_the_perfect_film_in_r²SCAN": {"C_Q_MHz": 243, "η": 0.39}, "C_Q_MHz": {"r²SCAN": 203, "LAK": 206, "HSE06": 216}, "η": {"r²SCAN": 0.49, "LAK": 0.49, "HSE06": 0.48}}], "other_atoms_within_4_Å": {"columns": "the atom (and its neighbours), its distance from the defect in Å, C_Q in MHz in the perfect film in r²SCAN, the same here in r²SCAN, LAK and HSE06, and η here in r²SCAN", "rows": ["In 17 (5 O, was 6 O) 2.27 185 338 328 356 0.28", "In 30 (5 O, was 6 O) 2.71 -184 -180 -179 -191 0.47", "O 138 (In3Zn) 2.86 2.41 2.75 2.57 2.84 0.16", "O 146 (In3) 3.03 5.41 5.27 4.86 5.58 0.56", "O 85 (In4Zn) 3.10 -0.96 -1.18 -1.11 -1.09 0.11", "O 127 (In3) 3.16 5.24 5.23 4.76 5.54 0.29", "O 88 (In4, was In3) 3.18 3.25 3.02 2.69 3.19 0.54", "O 153 (In4) 3.23 1.88 1.52 1.38 1.76 0.35", "O 76 (In3) 3.37 4.46 4.41 4.00 4.68 0.83", "O 116 (In4) 3.48 -3.38 -3.66 -3.36 -3.87 0.49", "O 124 (In4) 3.55 2.67 2.60 2.47 2.69 0.86", "O 141 (In4) 3.60 -3.11 -3.11 -2.88 -3.29 0.69", "O 152 (In2Ga) 3.64 6.09 6.06 5.73 6.28 0.51", "O 102 (In4) 3.70 -1.33 1.64 -1.51 1.79 0.94", "In 24 (6 O) 3.85 -204 -198 -197 -209 0.69", "In 26 (6 O, was 5 O) 3.92 206 -203 -203 -211 0.90", "In 25 (5 O) 3.99 248 249 245 262 0.06"]}, "run_times": ["r²SCAN ground state, with core levels and field gradients, in VASP, 2 runs (173 to 174 atoms): 583 to 792 s each on 16 vCPUs (AMD EPYC).", "LAK ground state, with core levels and field gradients, in VASP (173 atoms): 1,012 s on 16 vCPUs (AMD EPYC).", "HSE06 ground state, with core levels and field gradients, in VASP (173 atoms): 3,040 s on 16 vCPUs (AMD EPYC)."]}